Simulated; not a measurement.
{"formula": "Y2RuPt3Al4", "space_group": "P-4m2", "property": "Bader charges", "method": {"name": "r²SCAN, with Bader's analysis of the density", "program": "our DFT code", "known_error": "In our tests on over 100 crystals, our DFT code's and VASP's mean charges of an element differed by 0.01 e in the median, and by about 0.3 e at most, in perchlorates, where our DFT code's match a calculation with all the electrons."}, "notes": ["Sites are numbered by element in the order of the structure's list, and are given only where an element's atoms differ by 0.05 e or more.", "A Bader charge is not an oxidation state: in a salt it's usually smaller, and in an alloy it also counts how the atoms share the space.", "Our own script averages the atoms' charges, and gives any maximum of the density on a bond between two like atoms of a non-metal or metalloid to those atoms.", "Electrons between the atoms, as in an electride, count as an atom's unless the density has a maximum there.", "The values leave out spin–orbit coupling."], "values": {"mean_charges_e": {"Y": 1.83, "Ru": -1.85, "Pt": -3.11, "Al": 1.88}, "charges_of_unlike_sites_e": {"Pt1": -2.51, "Pt2": -3.41}, "mean_basin_volumes_Å3": {"Y": 15.5, "Ru": 24.7, "Pt": 32.9, "Al": 6.8}}, "structure": {"cell": {"a": 4.265, "c": 9.981}, "sites": [["Y", "2g", 0, 0.5, 0.236], ["Ru", "1a", 0, 0, 0], ["Pt", "1b", 0.5, 0.5, 0], ["Pt", "2g", 0, 0.5, 0.633], ["Al", "1c", 0.5, 0.5, 0.5], ["Al", "1d", 0, 0, 0.5], ["Al", "2g", 0, 0.5, 0.8774]], "relaxed_in": "r²SCAN", "starting_structure": "a calculated one from the Alexandria database"}, "ground_state": {"method": "r²SCAN", "program": "our DFT code", "energy_above_hull_meV_per_atom": 53, "magnetic_order": "none"}, "run_times": {"this_property": ["Our DFT code, r²SCAN single point with Bader charges (10 atoms, 486 k-points): 38 s on 4 vCPUs (AMD EPYC)."]}}